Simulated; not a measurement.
{"property": "capture of carriers at a defect's level", "host": "wurtzite GaN", "formula": "GaN", "space_group": "P6_3mc", "defect": "an interstitial Ta", "symbol": "Ta_i", "level": "(+2/+1)", "method": "Every value is calculated by DFT, and not measured, in our plane-wave PAW DFT code. Each is under its method's name: the screened hybrid HSE06; DD-r²SCAN, which is r²SCAN with a share of 1/ε∞ = 0.184 of unscreened exact exchange; the middle-range hybrid HISS; or plain r²SCAN, whose gap is too narrow. The cell has 156 sites, on r²SCAN's lattice, with one mean-value k-point and smooth cutoffs centred on 480 eV (HSE06 and HISS) and 510 eV (DD-r²SCAN and r²SCAN). Each charge's start came from a search of many sites, shapes and spins in r²SCAN and HSE06. HSE06 relaxed those starts. To find two states that a downhill path joins, one charge's structure is then given the other charge and relaxed. Each method relaxed both states at those spins, and followed each along the line through the minima, with closed shells kept unpolarised. Lower electronic states were searched for at both minima's structures, and not at the other points. The points take a looser SCF tolerance than the default, which moved a test's energy by under 0.2 meV. Where the carrier leaves its orbital on the defect, the difference of the two curves is extended as a straight line. Levels have Kumagai and Oba's correction (Phys. Rev. B 89, 195205), and count from that method's own band edges. The ions beyond the cell are added, as a second vibration that a point charge displaces, to the relaxation energies, Huang–Rhys factors, light, barriers and cross-sections. Cross-sections follow Alkauskas, Yan and Van de Walle (Phys. Rev. B 90, 075202), on each method's anharmonic curves. All take HSE06's electron–phonon coupling with the bands within 26 meV of the edge, uncorrected for the cell's charge, and a point charge's Sommerfeld factor at HSE06's harmonic mean mass. That analysis is by our own code. There is no spin–orbit coupling, dispersion term, vibrational entropy or narrowing of the gap by vibrations.", "lab_check": {"result": "This kind missed most of the marks that were set before it was compared with measurements. Only its levels passed. The figures are HSE06's, mostly for Si, Ge and GaN, and no gate oxide or silicon nitride was checked.", "levels": "Passed in HSE06 and DD-r²SCAN, and missed in the other two. 55 of 57 were found, and missed by 0.13 eV on average (10% of the gap), and by up to 0.67. DD-r²SCAN's missed by 0.13, HISS's by 0.18 and r²SCAN's by 0.28. Differences within a host missed by 0.14 eV, which is 90% of their mean size, though those over 0.2 eV had the right sign in 93% of pairs. The only three in oxides (Ga₂O₃ and ZnO) were all about 0.4 eV too shallow (34 to 71% of their depth). HSE06's gaps of GaN and AlN are 8% too narrow, and the other hybrids' 5 to 16% too wide. Oxides' gaps may be further off.", "relaxation_energies": "Missed. 20 were too large by 0.17 eV on average (53% of the measured mean), as an offset and not a factor, and the other hybrids' were larger still. In GaN about 0.07 eV of that comes from how the measured ones are defined. Changes within a host were good to 28%, and those over 0.1 eV had the right sign in 96% of pairs. Ten phonon energies were 37% too low, largely as they leave out the ions beyond the cell.", "light": "Missed. All 16 energies were too low, by 0.45 eV on average (17%; DD-r²SCAN's missed by 12% and HISS's by 11%) and by up to 1.3 in ZnO, though changes over 0.2 eV within a host all had the right sign. Ten widths in GaN were within 11% on average, but their order was unreliable.", "cross_sections": "Missed badly. 30 of 44 got a value. The 16 that release under three times their relaxation energy were off by a median factor of 10, and by up to 10⁵. The other 14 were off by a median factor of about 6,000, and by up to 10¹⁰ or more, nearly all too low, as were all 7 at attractive centres.", "barriers": "Missed. The cross-sections' own had a value for only 11, which missed by 0.02 eV on average, or as much as their size. Of the 16 classical barriers on the curves, 8 were under 0.1 eV, and the rest were 0.12 to 2.3 eV. So a high barrier or a small cross-section here doesn't show that the real capture is slow."}, "known_error": "A random sample, of 69 levels of 25 defects, was repeated in HSE06 in a cell about twice as large, at one k-point. In gaps over 2 eV the levels moved by 0.3% of the gap on average, the relaxation energies by 1.5% of their mean and the barriers by 5% of theirs. In narrower gaps those were 1.3%, 7% and 27%, the last mostly in a few cases. Cross-sections typically moved under twofold, but at worst by over 10⁵ (in Ge). By the later, fuller set of those repeats, about one in nine distances between the minima, and one in seven Huang–Rhys factors, moved by 10% or more. Searching 26 crossings in all coordinates changed their barriers by about 20% of their mean, and lowered 5 by over 0.1 eV. In a small cell, VASP's HSE06 repeated 172 sums of the two relaxation energies to 0.3% of their mean in the wider gaps, and to 0.5% in the narrower. In one more it ended in another electronic state, and was 55% higher. A barrier that rests on an extended curve is rough. Searching 47 defects again, with three times the random moves, found a state that was over 0.1 eV lower at 5 of their 154 stable charges (3%), all in oxides.", "definitions": "Q is the mass-weighted distance along the straight line from the higher charge's minimum (x = 0) to the lower's (x = 1). A charge's relaxation energy is its energy at the other's structure above its own minimum. Its phonon energy is from the cell's curvature along Q about that minimum, and its Huang–Rhys factor counts the phonons in its relaxation. A barrier on the curves is the least classical energy at which the two states meet, with the carrier at its band's edge. Tunnelling or a crossing off the line can make a real activation energy far lower, and a repulsive centre's field adds to it. Marcus's is (released − λ)²/4λ, for the mean relaxation energy λ, where the two are within twofold. A capture is inverted if it releases more than the final charge's relaxation energy. Light's energies are vertical ones, between the level and that band's edge. They're given where they lie in the gap and both charges keep the carrier on the defect, and don't show that it glows. A width is at half height, for a Gaussian. It takes one vibration along the line for all those in the cell, and so is narrower than they would give wherever soft and stiff ones both take part. A cross-section is for direct capture by many phonons alone, into one final structure, and is the coefficient over √(3kT/m), with the density-of-states mass. It leaves out capture through excited or hydrogen-like states, other vibrations, Auger capture and light, so a real one can be far larger. The carrier is taken to be in its band, though many oxides trap holes by themselves. A host's atom between the sites, with an empty site beside it, has sometimes just swung aside by about 1 Å, with its bonds whole. A small v is a vacancy.", "notes_with_values_in_HSE06_unless_they_name_another_method": ["Some of these results are doubtful; see the notes after them."], "band_gap_eV": {"HSE06": 3.21, "DD-r²SCAN": 3.69, "HISS": 4.06, "r²SCAN": 2.36}, "level_above_valence_band_eV": {"HSE06": 3.15, "DD-r²SCAN": 3.44, "HISS": 3.67, "r²SCAN": 2.57}, "distance_between_the_minima_u½Å": {"HSE06": 6.35, "DD-r²SCAN": 6.09, "HISS": 5.44, "r²SCAN": 6.63}, "longest_move_of_an_atom_Å": {"HSE06": 0.6, "DD-r²SCAN": 0.56, "HISS": 0.47, "r²SCAN": 0.63}, "part_of_each_relaxation_energy_from_ions_beyond_the_cell_eV": 0.14, "states": [{"charge": 2, "net_spin_μB": 1, "structure_in_HSE06": "One Ta lies 0.61 Å from a 4-fold site of Ga, with 5 N at 1.99 to 2.80 Å and 1 Ga at 2.43 Å. One Ga lies between the sites, with 3 N at 1.93 to 2.01 Å, 1 Ta at 2.43 Å and 5 Ga at 2.47 to 2.61 Å. Those two atoms are 2.43 Å apart.", "relaxation_energy_eV": {"HSE06": 0.61, "DD-r²SCAN": 0.62, "HISS": 0.68, "r²SCAN": 0.54}, "phonon_energy_meV": {"HSE06": 19, "r²SCAN": 19}, "Huang_Rhys_factor": {"HSE06": 26.0, "r²SCAN": 23.0}}, {"charge": 1, "net_spin_μB": 0, "structure_in_HSE06": "One Ta lies 0.80 Å from a 4-fold site of Ga, with 4 N at 1.98 to 2.54 Å and 3 Ga at 2.38 to 2.71 Å. One Ga lies between the sites, with 3 N at 1.88 to 2.15 Å, 1 Ta at 2.38 Å and 4 Ga at 2.44 to 2.64 Å. Those two atoms are 2.38 Å apart.", "relaxation_is_a_rough_one_from_an_extended_curve_in": "r²SCAN", "relaxation_energy_eV": {"HSE06": 0.75, "DD-r²SCAN": 0.83, "HISS": 0.81, "r²SCAN": 0.69}, "phonon_energy_meV": {"HSE06": 23, "r²SCAN": 20}, "Huang_Rhys_factor": {"HSE06": 29.0, "r²SCAN": 29.0}}], "electron_capture": {"reaction": "Ta_i(+2) + e⁻ → Ta_i(+1)", "centre": "attractive", "energy_released_eV": {"HSE06": 0.06, "DD-r²SCAN": 0.25, "HISS": 0.39, "r²SCAN": -0.21}, "barrier_rests_on_an_extended_curve_in": "HSE06", "barrier_on_the_curves_eV": {"HSE06": "0.2 to 0.4, by where the extension begins"}, "Marcus's_barrier_eV": {"HSE06": 0.14, "DD-r²SCAN": 0.08, "HISS": 0.04, "r²SCAN": 0.27}, "absorbed_light_that_frees_the_carrier_eV": {"HSE06": 0.67, "DD-r²SCAN": 0.88, "HISS": 1.07, "r²SCAN": 0.34}, "doubts_on_the_cross_section": "In r²SCAN the curves cross close to the minimum at which the coupling was taken, where a coupling that is linear in the move vanishes, so the cross-section may be off tenfold or more, mostly by being too small. The coupling was taken at a minimum beyond the stretch over which the curves follow one orbital, so it may be another orbital's. An attractive centre often captures much faster through its hydrogen-like states.", "direct_multiphonon_cross_section_at_300_K_cm²": {"r²SCAN": 7.7e-18}, "in_HSE06": {"coupling_eV_per_u½Å": 0.092, "coupling_taken_at": "Ta_i(+1)", "Sommerfeld_factor_at_300_K": 15.0}}, "hole_capture": {"reaction": "Ta_i(+1) + h⁺ → Ta_i(+2)", "centre": "repulsive", "energy_released_eV": {"HSE06": 3.15, "DD-r²SCAN": 3.44, "HISS": 3.67, "r²SCAN": 2.57}, "barrier_rests_on_an_extended_curve_in": "HSE06", "barrier_on_the_curves_eV": {"HSE06": "over 2.5", "r²SCAN": "over 2.5"}, "Marcus's_barrier_eV": {"HSE06": 2.25, "DD-r²SCAN": "over 2.5", "HISS": "over 2.5", "r²SCAN": 1.56}, "emitted_light_eV": {"HSE06": 2.54, "DD-r²SCAN": 2.82, "HISS": 2.99, "r²SCAN": 2.03}, "its_width_at_0_K_eV": {"r²SCAN": 0.31}, "doubts_on_the_cross_section": "In HSE06 the capture releases over three times its relaxation energy, where one vibration gives far too little, and other routes usually take over. The coupling along the line is very weak, as it is where symmetry forbids it, so other vibrations, or a band just past the edge, may carry the capture. The coupling was taken at a minimum beyond the stretch over which the curves follow one orbital, so it may be another orbital's.", "direct_multiphonon_cross_section_at_300_K_cm²": {"HSE06": "under 1e-24", "r²SCAN": "under 1e-24"}, "in_HSE06": {"coupling_eV_per_u½Å": 0.0021, "coupling_taken_at": "Ta_i(+1)", "Sommerfeld_factor_at_300_K": 0.0056}}, "agreement_between_methods": {"the_level_lies": {"in the gap's upper half": "HSE06, DD-r²SCAN and HISS", "outside the gap": "r²SCAN"}, "the_electron's_capture_is": {"not inverted": "HSE06, DD-r²SCAN, HISS and r²SCAN"}, "the_hole's_capture_is": {"inverted": "HSE06, DD-r²SCAN, HISS and r²SCAN"}}, "atoms_in_HSE06": {"orbital_that_takes_the_carrier": "By Löwdin's projections at x = 0.4 and one k-point, which can make like atoms differ, it has 52% on Ta1 (mostly d), and 12% on the half of the atoms that is furthest from the defect.", "bonds_and_near_distances_that_change_most_Å_from_+2_to_+1": ["N1–Ta1 2.796 → 3.545", "Ga8–N1 3.030 → 2.353", "Ga7–Ta1 2.914 → 2.711", "Ga6–Ta1 2.912 → 2.710", "Ga2–Ga1 2.475 → 2.637", "Ga3–Ga1 2.476 → 2.636"], "columns": "atom | place at x = 0, in Å from the defect's middle | move to x = 1, in Å | moments at x = 0 and 1, in μB | Bader charges likewise", "nearest_atoms": ["Ta1 | 0.70 0.40 -0.91 | -0.15 -0.09 -0.16 | 0.73 0.00 | 1.98 1.63", "Ga1 | -0.70 -0.40 0.91 | 0.29 0.16 0.12 | 0.02 0.00 | 0.86 0.75", "N1 | 0.75 0.43 1.88 | -0.10 -0.06 0.58 | 0.00 0.00 | -1.70 -1.70", "N2 | 2.42 1.39 -0.95 | -0.06 -0.03 -0.16 | 0.00 0.00 | -1.70 -1.71", "N3 | -2.38 0.41 1.64 | 0.02 0.02 0.01 | 0.00 0.00 | -1.70 -1.70", "N4 | -0.84 -2.27 1.65 | 0.03 0.01 0.00 | 0.00 0.00 | -1.70 -1.70", "N5 | 0.77 -1.65 -1.15 | 0.01 0.00 0.03 | 0.04 0.00 | -1.69 -1.69", "N6 | -1.04 1.48 -1.14 | 0.00 0.01 0.03 | 0.04 0.00 | -1.69 -1.69", "N7 | 0.72 0.41 -3.36 | 0.10 0.06 -0.24 | 0.01 0.00 | -1.72 -1.69", "Ga2 | -0.88 -2.44 -0.48 | 0.00 0.04 0.08 | 0.01 0.00 | 1.66 1.68", "Ga3 | -2.55 0.46 -0.48 | 0.04 -0.02 0.08 | 0.01 0.00 | 1.66 1.68", "Ga4 | 0.90 -1.48 2.48 | -0.01 -0.11 0.12 | 0.01 0.00 | 1.65 1.65", "Ga5 | -0.83 1.53 2.47 | -0.11 0.04 0.12 | 0.01 0.00 | 1.65 1.65", "Ga6 | -0.98 1.44 -3.06 | 0.05 -0.07 -0.04 | 0.02 0.00 | 1.69 1.63", "Ga7 | 0.76 -1.57 -3.06 | -0.03 0.08 -0.04 | 0.02 0.00 | 1.69 1.63", "Ga8 | 0.75 0.43 4.91 | -0.02 -0.01 -0.10 | 0.00 0.00 | 1.71 1.74"]}, "curves_in_HSE06": {"columns": "x | Q in u½Å | the cell's energy in eV above its own minimum, of Ta_i(+2) | of Ta_i(+1). Brackets mark a point that the curve leaves out, as one charge's electrons are changing their state there or before it, and a dash one that wasn't obtained.", "points": ["-1.02 | -6.45 | 2.661 | –", "-0.79 | -5.03 | 1.447 | (2.119)", "-0.55 | -3.51 | 0.637 | (1.389)", "-0.30 | -1.89 | 0.167 | (0.863)", "0.00 | 0.00 | 0.000 | 0.609", "0.20 | 1.27 | 0.065 | 0.571", "0.40 | 2.54 | 0.248 | 0.508", "0.60 | 3.81 | (0.209) | 0.308", "0.80 | 5.08 | (0.258) | 0.089", "1.00 | 6.35 | (0.463) | 0.000", "1.26 | 7.99 | (1.003) | 0.185", "1.46 | 9.25 | (1.685) | 0.631", "1.66 | 10.53 | (2.698) | 1.442", "1.85 | 11.73 | (4.075) | 2.659"]}, "host_crystal": {"primitive_cell_Å": ["3.1839 0.0000 0.0000", "-1.5920 2.7574 0.0000", "0.0000 0.0000 5.1846"], "supercell_matrix": [[3, -1, 1], [-2, -3, 2], [1, -2, -2]], "nearest_image_Å": 12.6, "means_over_directions_in_r²SCAN": {"optical_permittivity": 5.43, "static_permittivity": 9.95, "mean_longitudinal_optical_phonon_meV": 91}, "masses_of_one_band_and_valley_in_HSE06": {"electron": {"density_of_states": 0.2, "harmonic_mean": 0.2}, "hole": {"density_of_states": 1.4, "harmonic_mean": 0.51}}}, "notes_on_the_results": {"notes_with_values_in_HSE06_unless_they_name_another_method": ["In Ta_i(+2) the added Ta has taken a site of Ga, and the atom between the sites is the Ga that it ousted.", "The search for starts, in HSE06 or r²SCAN, met a state a little under its own lowest Ta_i(+2), at this charge or another, in which the host had rearranged further or another defect had formed. That state wasn't taken as a start.", "This Ta_i(+1) lies 0.88 eV above the lowest that was found at that charge, and so is metastable. The level between the two charges' lowest states is at 2.27 eV from the valence band's edge.", "At its own structure Ta_i(+1) has a lower electronic state than the one whose values are given: by 0.03 eV in DD-r²SCAN (net spin 0 μB).", "At the other charge's structure Ta_i(+1) has a lower electronic state than the one whose values are given: by 0.44 eV in HSE06 (net spin 2 μB), 0.50 eV in DD-r²SCAN (net spin 2 μB) and 0.33 eV in HISS (net spin 2 μB).", "In HSE06 the carrier changes its orbital on the defect between the minima. The curves keep to one orbital, so barriers beyond that change are less sure.", "In DD-r²SCAN and HISS the two states didn't keep one localised orbital and their own minima along the line, so there are no curves.", "In r²SCAN the level lies outside the gap, so one of the two charges would give up its carrier to a band.", "In r²SCAN an atom moves by over 0.6 Å, so one straight vibration describes the change only roughly."]}, "run_times": ["HSE06 relaxation and search for lower electronic states in our DFT code, 4 runs (157 atoms): 23 to 99 s each on one H100.", "HSE06 in our DFT code: both charges' relaxations, the points of both curves, and the searches for lower electronic states (157 atoms): 234 s on one H100.", "HSE06 relaxation of the perfect supercell, and band edges in the primitive cell, in our DFT code (156 atoms): 19 s on one H200.", "HSE06 electron–phonon couplings with the band edges in our DFT code (157 atoms): 60 s on one H100.", "DD-r²SCAN in our DFT code: both charges' relaxations, the points of both curves, and the searches for lower electronic states (157 atoms): 553 s on one H100.", "DD-r²SCAN relaxation of the perfect supercell, and band edges in the primitive cell, in our DFT code (156 atoms): 17 s on one H200.", "HISS in our DFT code: both charges' relaxations, the points of both curves, and the searches for lower electronic states (157 atoms): 369 s on one H100.", "HISS relaxation of the perfect supercell, and band edges in the primitive cell, in our DFT code (156 atoms): 28 s on one H200.", "r²SCAN in our DFT code: both charges' relaxations, the points of both curves, and the searches for lower electronic states (157 atoms): 954 s on 32 vCPUs (Intel Xeon).", "r²SCAN relaxation of the perfect supercell, and band edges in the primitive cell, in our DFT code (156 atoms): 12 s on one H200."]}